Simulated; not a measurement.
{"formula": "La6Sb5Te", "space_group": "C2/m", "property": "Mössbauer parameters", "of": {"nucleus": "121Sb"}, "method": {"name": "r²SCAN+rVV10", "program": "dft", "known_error": "In our tests its isomer shifts missed 16 measured ones by 0.5 mm/s on average, and its quadrupole couplings missed 83 measured ones of various elements, three of them Sb's, by 10% in the median."}, "notes": ["The parameters are for atoms at rest. Velocities are for the γ ray of 37.13 keV. The coupling is eQVzz, for the ground level's tabulated quadrupole moment Q of −543 mb (Stone, IAEA, INDC(NDS)-0833, 2021). A site's number counts its element's sites in the structure's order.", "The isomer shift is against InSb, from the density at the nucleus by a straight line that is fitted to the measured shifts of 16 sites. In our tests that line put InSb itself at +0.47 mm/s, and not at zero. How well it ranks similar crystals hasn't been tested.", "Spin–orbit coupling is left out, which can move the gradients at and beside Sb and Te. In our tests it moved some heavy elements' by next to nothing, and Bi's in Bi₂Se₃ by over half."], "caution": "Some of these results are doubtful; see the notes after them.", "values": {"sites": {"Sb1": {"isomer_shift_mm_per_s": 1.11, "quadrupole_coupling_mm_per_s": 1.07, "Vzz_1e21_V_per_m2": -2.44, "asymmetry": 0.67, "Vzz_axis": "towards a neighbouring La"}, "Sb2": {"isomer_shift_mm_per_s": 1.11, "quadrupole_coupling_mm_per_s": -0.61, "Vzz_1e21_V_per_m2": 1.39, "asymmetry": 0.16, "Vzz_axis": "at 80° to its shortest bond (to La)"}, "Sb3": {"isomer_shift_mm_per_s": 1.1, "quadrupole_coupling_mm_per_s": 0.36, "Vzz_1e21_V_per_m2": -0.82, "asymmetry": 0.07, "Vzz_axis": "at 53° to its shortest bond (to La)"}}, "mean_isomer_shift_mm_per_s": 1.11}, "structure": {"cell": {"a": 7.986, "b": 13.818, "c": 7.986, "beta": 109.42}, "sites": [["La", "4i", 0.2462, 0, 0.7524], ["La", "8j", 0.2467, 0.1689, 0.2471], ["Sb", "2a", 0, 0, 0], ["Sb", "4g", 0, 0.3349, 0], ["Sb", "4h", 0, 0.167, 0.5], ["Te", "2d", 0, 0.5, 0.5]], "relaxed_in": "r²SCAN+rVV10", "starting_structure": "a calculated one from the Alexandria database"}, "ground_state": {"method": "r²SCAN+rVV10", "program": "dft", "energy_above_hull_meV_per_atom": 0, "magnetic_order": "none"}, "notes_on_the_results": {"notes": ["At Sb2, a coarser mesh of k-points changes the quadrupole coupling by 0.03 mm/s.", "At Sb3, a coarser mesh of k-points changes the quadrupole coupling by 0.04 mm/s.", "By Löwdin's projections, Sb1's valence shell holds 1.54 s and 3.91 p electrons, of which the p orbital along the axis of Vzz holds 1.31 electrons, and the two across it 1.30 each on average; Sb2's valence shell holds 1.54 s and 3.91 p electrons, of which the p orbital along the axis of Vzz holds 1.30 electrons, and the two across it 1.31 each on average; Sb3's valence shell holds 1.55 s and 3.92 p electrons, of which the p orbital along the axis of Vzz holds 1.31 electrons, and the two across it 1.31 each on average. These counts move charge from anions to cations, so they compare only between sites with like neighbours, and to about 0.03 electron. In our tests an imbalance of under 0.2 electron followed the gradient poorly. In a few test crystals an s electron was worth about −19 mm/s of shift, and a p electron +1."]}, "run_times": {"this_property": ["r²SCAN+rVV10 single point with electric field gradients, 2 runs (12 atoms): 24 s (240 k-points) and 43 s (8×8×8 k-mesh) on 16 vCPUs (AMD EPYC).", "r²SCAN+rVV10 single point (12 atoms, 240 k-points): 38 s on 16 vCPUs (AMD EPYC).", "Together these used 28 vCPU-minutes."]}}